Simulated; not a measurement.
{"formula": "YAu2Ga2", "space_group": "I4/mmm", "property": "orbital make-up of the electronic states", "method": {"name": "r²SCAN, with Löwdin's projections of the states", "program": "our DFT code", "known_error": "In our tests on 61 crystals, our DFT code and VASP agreed within 0.05 eV on a centre and 1 point on a share nine times in ten, but another choice of orbitals often changes a share by 10 to 60% of itself, and typically moves a centre by 0.1 eV, or by 0.3 for an early metal's d and 0.7 for a metal's p."}, "notes": ["Our DFT code projects the states on free atoms' orbitals, made orthogonal by Löwdin's method, and our own script averages over energy, so counts and shares are approximate.", "A shell's centre is the mean energy of the middle 80% of its filled states, over all its element's atoms, and its marks are the means around their 10% and 90% points. Its count includes its share of the bonds, so a formally empty shell has one too.", "Energies are from the Fermi level, and states are counted down to −12 eV, or −17 for Y 4d, Ga 4s and Ga 4p. A shell may have gaps between its marks, so its centre is a mean and needn't be a level. Weight in a distant band can pull a mark far out, and the centre too.", "Densities of states are of both spins, and are converged to about 5%, except beside narrow peaks and in dips. Those at the Fermi level are averaged over about 0.1 eV, so beside a steep edge they take in its tail.", "The rest of the states lies in shells that aren't named, such as most elements' outer s, or in no orbital, as between the atoms. Most metals' empty p shells aren't projected on, so their neighbours' counts and shares take in part of that weight.", "The d shell of Y is wide enough to take in part of the neighbours' states, so its weight in the filled states and at the Fermi level can be too high.", "These states are calculated without spin–orbit coupling, which would split Au 5d."], "structure": {"cell": {"a": 4.39, "c": 10.156}, "sites": [["Y", "2a", 0, 0, 0], ["Au", "4d", 0, 0.5, 0.25], ["Ga", "4e", 0, 0, 0.3819]], "relaxed_in": "r²SCAN", "starting_structure": "a calculated one from the Open Quantum Materials Database"}, "values": {"filled_shells": {"Y 4d": {"electrons_per_atom": 2.0, "centre_eV": -2.32, "lower_mark_eV": -7.1, "upper_mark_eV": -0.2}, "Au 5d": {"electrons_per_atom": 9.6, "centre_eV": -5.14, "lower_mark_eV": -6.5, "upper_mark_eV": -3.6}, "Ga 4s": {"electrons_per_atom": 1.2, "centre_eV": -7.21, "lower_mark_eV": -9.6, "upper_mark_eV": -1.8}, "Ga 4p": {"electrons_per_atom": 2.6, "centre_eV": -3.37, "lower_mark_eV": -7.2, "upper_mark_eV": -0.6}}, "states_at_the_fermi_level_per_eV_per_atom": 0.41, "mean_states_per_eV_per_atom_in_ranges_from_the_fermi_level": {"−1.5 to 0 eV": 0.46, "−0.3 to 0 eV": 0.46, "0 to 0.3 eV": 0.37, "0 to 1.5 eV": 0.31}, "shares_at_the_fermi_level_percent": {"Y 4d": 40, "Ga 4p": 34, "Au 5d": 11, "Ga 4s": 5, "the rest": 10}, "states_at_the_fermi_level_per_eV_per_atom_of_its_element": {"Y 4d": 0.82, "Au 5d": 0.12, "Ga 4s": 0.053, "Ga 4p": 0.35}}, "ground_state": {"method": "r²SCAN", "program": "our DFT code", "energy_above_hull_meV_per_atom": 29, "magnetic_order": "none"}, "notes_on_the_results": {"notes": ["Within 1.5 eV of the Fermi level the density of states, per eV and atom and averaged over about 0.1 eV, is highest (0.51) at −0.90 eV. It stays above half of that from −2.18 to +1.43 eV, which reaches beyond those 1.5 eV. Within 1.5 eV of the Fermi level it is lowest (0.23) at the upper end of that range.", "The remaining notes are on the crystal's structure and ground state.", "The crystal lies 29 meV per atom above another structure of this formula, one from OQMD in space group P4/nmm."]}, "run_times": {"this_property": ["Our DFT code, r²SCAN single point with density of states (5 atoms, 9×9×9 k-mesh, 16×16×16 k-mesh for the density of states): 62 s on 4 vCPUs (Intel Xeon)."]}}